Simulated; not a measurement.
{"formula": "Ba6Os2ON6", "space_group": "R-3", "property": "Bader charges", "method": {"name": "r²SCAN, with Bader's analysis of the density", "program": "our DFT code", "known_error": "In our tests on over 100 crystals, our DFT code's and VASP's mean charges of an element differed by 0.01 e in the median, and by about 0.3 e at most, in perchlorates, where our DFT code's match a calculation with all the electrons."}, "notes": ["A Bader charge is not an oxidation state: in a salt it's usually smaller, and in an alloy it also counts how the atoms share the space.", "Our own script averages the atoms' charges, and gives any maximum of the density on a bond between two like atoms of a non-metal or metalloid to those atoms.", "Electrons between the atoms, as in an electride, count as an atom's unless the density has a maximum there.", "The values leave out spin–orbit coupling.", "The remaining notes are on the crystal's structure and ground state.", "The magnetic orders were compared without spin–orbit coupling, which is strong on Os, and can change which is lowest.", "r²SCAN can give a metal moments that are too large, or that the real one lacks, and can choose the wrong order."], "caution": "The crystal's structure or ground state is in some doubt; see the notes after the results.", "values": {"mean_charges_e": {"Ba": 1.37, "Os": 0.94, "O": -1.44, "N": -1.4}, "mean_basin_volumes_Å3": {"Ba": 26.3, "Os": 22.9, "O": 15.6, "N": 17.0}, "electrons_outside_the_atoms_per_formula_unit": 0.3}, "structure": {"cell": {"a": 8.087, "c": 17.32}, "sites": [["Ba", "18f", 0.0146, 0.4317, 0.7482], ["Os", "6c", 0, 0, 0.2492], ["O", "3a", 0, 0, 0], ["N", "18f", 0.0061, 0.2277, 0.2486]], "relaxed_in": "r²SCAN", "starting_structure": "a calculated one from the Materials Project"}, "ground_state": {"method": "r²SCAN", "program": "our DFT code", "energy_above_hull_meV_per_atom": 0, "magnetic_order": "ferromagnetic", "kind_of_order_is_decided_in_this_method": false}, "notes_on_the_results": {"notes": ["The density has maxima away from the nuclei, whose 0.30 electrons per formula unit belong to no atom.", "The remaining notes are on the crystal's structure and ground state.", "The magnetic order is undecided, since the lowest states are too close to rank with confidence.", "A distortion to a lower symmetry strains the crystal by up to 0.6% and shifts atoms by up to 0.04 Å, which is averaged out in the structure that is given."]}, "run_times": {"this_property": ["Our DFT code, r²SCAN single point with Bader charges (15 atoms, 294 k-points, spin-polarised): 80 s on 16 vCPUs (AMD EPYC)."]}}